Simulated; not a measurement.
{"formula": "ErNb6Sn5", "space_group": "R-3m", "property": "plasma frequency and Fermi velocity", "method": {"name": "r²SCAN", "program": "Our DFT code and BoltzTraP2 26.3.1", "known_error": "In our tests on 28 metals, its plasma frequencies missed the measured ones by 13% in the median and were mostly too high, most of all in the magnets Fe and FeSn, at 1.7 and 2.6 times the measured."}, "notes": ["BoltzTraP2 interpolated the bands from 2475 irreducible k-points. The sums over the Fermi surface are at 300 K, without spin–orbit coupling. The plasma frequency is Drude's, unscreened. All electrons are taken to have one mean free path λ, which isn't calculated. Correlations that make electrons heavier are left out.", "The remaining notes are on the crystal's structure and ground state.", "Er is calculated as trivalent, with its 4f electrons held in the core, so their moment and levels are left out. Its PAW file is pslibrary's, regenerated with an added f projector that was set by agreement with VASP."], "structure": {"cell": {"a": 5.802, "c": 51.487}, "sites": [["Er", "6c", 0, 0, 0.0899], ["Nb", "18h", 0.1612, 0.8388, 0.4735], ["Nb", "18h", 0.1664, 0.8336, 0.2866], ["Sn", "6c", 0, 0, 0.0301], ["Sn", "6c", 0, 0, 0.1476], ["Sn", "6c", 0, 0, 0.2399], ["Sn", "6c", 0, 0, 0.3333], ["Sn", "6c", 0, 0, 0.4261]], "relaxed_in": "r²SCAN", "starting_structure": "a measured one from the Crystallography Open Database"}, "values": {"plasma_frequency_eV": 1.79, "rms_fermi_velocity_1e5_m_per_s": 2.37, "resistivity_times_mean_free_path_1e-16_ohm_m2": 42.8, "lowest_plasma_frequency_eV": 0.96, "highest_plasma_frequency_eV": 2.09, "resistivity_times_mean_free_path_along_best_axis_1e-16_ohm_m2": 32.7, "resistivity_times_mean_free_path_along_worst_axis_1e-16_ohm_m2": 111}, "ground_state": {"method": "r²SCAN", "program": "our DFT code", "energy_above_hull_meV_per_atom": 0, "magnetic_order_without_4f_moments": "none"}, "notes_on_the_results": {"notes": ["The plasma frequency is 2.09 eV in the ab plane and 0.96 along c, with a root mean square of 1.79. On their own k-mesh, these sums have 0.46 states per eV and atom at the Fermi level.", "The resistivity times λ is 32.7 × 10⁻¹⁶ Ω m² in the ab plane and 111 along c, with a harmonic mean of 42.8."]}, "run_times": {"this_property": ["Our DFT code, r²SCAN single point with band energies, 14 runs (24 atoms, 98 k-points): from 16 s (bands at 21 k-points) to 2.7 min (bands at 825 k-points) on 16 vCPUs (AMD EPYC), summing to 22 min.", "BoltzTraP2, band interpolation and Boltzmann transport, 6 runs (24 atoms): from 4 s (10 bands, 21 irreducible k-points) to 49 s (11 bands, 2,475 irreducible k-points) on 4 vCPUs (AMD EPYC), summing to 72 s.", "Together these used 5.8 vCPU-hours."]}}